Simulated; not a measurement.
{"formula": "RbPdTe", "space_group": "C2/m", "property": "optical response and colour of a metal", "method": {"name": "r²SCAN+rVV10", "program": "dft", "known_error": "In our tests on 21 metals, its reflectance near 633 nm missed the measured one by 4 percentage points in the median, but by 19 to 28 in copper, TiN and AuAl₂, and in an earlier test by 38 in VN."}, "notes": ["The spectrum is that of independent particles, without local fields or spin–orbit coupling. The free electrons' damping isn't calculated, but taken as 0.1 eV. The transitions between bands are smeared by 0.1 eV, and their lifetimes, which would smooth peaks and dips, are left out.", "A reflectance is a flat surface's at normal incidence, and the colour is that of its mirror reflection in daylight. They and ε are means over polarisations. The film is free-standing and has that mean ε, and the sunlight is AM1.5G. The sphere is far smaller than the wavelength, and a value for a range is a mean over photon energy. The dip is the lowest clear local minimum from 390 to 750 nm, and its place is only rough.", "The lowest plasmon is taken as the first energy at which ε₁ rises through zero with an ε₂ under 2, or under 5 if that zero is sharp. The strongest peak of energy loss can lie far higher."], "caution": "The crystal's structure or ground state is in some doubt; see the notes after the results.", "values": {"unscreened_plasma_energy_of_free_electrons_eV": 3.12, "least_unscreened_plasma_energy_over_polarisations_eV": 0.12, "polarisation_of_plasmon_and_onset": "in the direction in which the crystal conducts best", "lowest_plasmon_eV": 2.18, "interband_onset_eV": null, "width_of_clear_window_above_plasmon_eV": 0.64, "reflectance_percent": {"450 nm": 19, "550 nm": 15, "633 nm": 28, "650 nm": 31}, "permittivity_at_633_nm": {"ε1": 2.8, "ε2": 1.9}, "dip_in_reflectance": {"wavelength_nm": 530, "reflectance_percent": 14}, "interband_ε2": {"0.5 eV": 2.4, "0.75 eV": 3.4, "1 eV": 3.1, "1.25 eV": 1.8, "1.5 eV": 0.99, "2 eV": 1.6, "3 eV": 3.3, "5 eV": 6.2}, "colour_CIELAB": {"L*": 49, "a*": 18, "b*": -2, "C*": 18}, "sunlight_absorbed_by_an_opaque_piece_percent": 67, "daylight_through_a_10_nm_film_percent": 84, "width_of_hyperbolic_range_eV": 1.66, "absorption_of_a_small_sphere_in_water_um2_per_um3": {"400 to 700 nm": 11, "700 to 1350 nm": 12}, "mean_interband_ε2_from_800_to_2500_nm": 2.4}, "structure": {"cell": {"a": 13.425, "b": 4.625, "c": 6.536, "beta": 107.4}, "sites": [["Rb", "4i", 0.1063, 0, 0.295], ["Pd", "4i", 0.2073, 0, 0.8897], ["Te", "4i", 0.3772, 0, 0.2337]], "relaxed_in": "r²SCAN+rVV10", "starting_structure": "a guess, made by putting other elements into another crystal's structure, and relaxing or resizing it with learned potentials"}, "ground_state": {"method": "r²SCAN+rVV10", "program": "dft", "energy_above_hull_meV_per_atom": 33, "magnetic_order": "none"}, "notes_on_the_results": {"notes": ["The free electrons' plasma energy is 3.12 eV (4.6 along b, 2.8 at 53° from a and 0.1 at 35° from c). The plasmon is given for light polarised in the direction in which the crystal conducts best. With the transitions between bands, the lowest plasmon lies at 2.18 eV, where that polarisation's ε₁ rises through zero and ε₂, with the free electrons' part, is 1.2.", "Up to 8 eV, the mean ε₂ of the transitions between bands has local peaks of 3.7 at 0.8 eV, 1.9 at 1.9 eV, 7.2 at 3.6 eV and 6.3 at 4.9 eV. For light polarised in the direction in which the crystal conducts best, the ε₂ of the transitions between bands is already over 1 at 0.3 eV, the lowest energy that is looked at, so no onset is given. But it falls under 1 higher up. Counting only energies below 5 eV, it stays there longest from 2.14 eV, and that stretch ends at 2.82 eV. It stays under 1 from the plasmon up to 2.82 eV, which is a clear window of 0.64 eV.", "At 633 nm, by axis, ε is −1.6 + 1.6i along b, 4.7 + 4.0i at 47° from a and 5.4 + 0.16i at 30° from c. Depending on the polarisation, the reflectance runs from 16 to 48%, a contrast of 32 points.", "Between 0.5 and 5 eV, a small sphere of it in water absorbs with its most prominent peak at 1.78 eV, where its cross-section for each volume is 34 μm² per μm³ and ε is −3.2 + 1.9i for the polarisation that absorbs most. By 5 eV that cross-section has risen further, to 50. The sphere's plasmon needs ε₁ near −3.5 and a small ε₂.", "From 0.3 eV, the lowest energy that is looked at, to 1.96 eV the crystal is hyperbolic: ε₁ is negative for one polarisation and positive for another, and in both larger in size than ε₂. The loss matters least at 0.47 eV, where ε is −81 + 23i along b and 4.8 + 0.07i at 35° from c. Its upper end is set by the negative ε₁, and just beyond it ε is −1.5 + 1.5i along b.", "The remaining notes are on the crystal's structure and ground state.", "Learned potentials relaxed some other structures of this formula and put them higher, and DFT didn't calculate them, so one may still be lower."]}, "run_times": {"this_property": ["r²SCAN+rVV10 single point with independent-particle optics (6 atoms, 360 k-points, 180-point k-mesh for the optics, 107 bands, k·p interpolation between the k-points): 45 s on 16 vCPUs (Intel Xeon)."]}}